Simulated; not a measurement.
{"formula": "C10H19Cl2N5O2", "space_group": "P-1", "property": "Bader charges", "method": {"name": "r²SCAN+rVV10, with Bader's analysis of the density", "program": "our DFT code", "known_error": "In our tests on over 100 crystals, our DFT code's and VASP's mean charges of an element differed by 0.01 e in the median, and by about 0.3 e at most, in perchlorates, where our DFT code's match a calculation with all the electrons."}, "notes": ["Sites are numbered by element in the order of the structure's list, and are given only where an element's atoms differ by 0.05 e or more.", "A Bader charge is not an oxidation state: in a salt it's usually smaller, and in an alloy it also counts how the atoms share the space.", "Our own script averages the atoms' charges, and gives any maximum of the density on a bond between two like atoms of a non-metal or metalloid to those atoms.", "The remaining notes are on the crystal's structure and ground state.", "In a crystal of molecules, the gap in r²SCAN+rVV10 was typically 35 to 45% narrower than by G₀W₀ in our tests."], "values": {"mean_charges_e": {"C": 0.6, "H": 0.24, "O": -1.26, "N": -1.31, "Cl": -0.77}, "charges_of_unlike_sites_e": {"C1": 0.4, "C2": -0.02, "C3": 1.52, "C4": 1.55, "C5": 0.39, "C6": 0.05, "C7": 0.27, "C8": 0.4, "C9": 1.08, "C10": 0.38, "H1": 0.04, "H2": 0.07, "H3": 0.04, "H4": 0.49, "H5": 0.06, "H6": 0.08, "H7": 0.48, "H8": 0.5, "H9": 0.57, "H10": 0.24, "H11": 0.53, "H12": 0.49, "H13": 0.19, "H14": 0.02, "H15": 0.07, "H16": 0.49, "H17": 0.05, "H18": 0.05, "H19": 0.13, "N1": -1.33, "N2": -1.32, "N3": -1.15, "N4": -1.38, "N5": -1.35}, "mean_basin_volumes_Å3": {"C": 7.8, "H": 4.7, "O": 17.4, "N": 13.5, "Cl": 35.7}}, "structure": {"cell": {"a": 7.191, "b": 8.35, "c": 12.768, "alpha": 81.34, "beta": 79.51, "gamma": 66.31}, "sites": [["C", "2i", 0.1921, 0.1597, 0.2277], ["C", "2i", 0.1998, 0.337, 0.2339], ["C", "2i", 0.219, 0.4283, 0.1235], ["C", "2i", 0.2092, 0.8973, 0.3446], ["C", "2i", 0.2397, 0.6828, 0.0122], ["C", "2i", 0.2609, 0.852, 0.025], ["C", "2i", 0.2519, 0.8035, 0.4541], ["C", "2i", 0.2738, 0.9565, 0.9213], ["C", "2i", 0.2809, 0.1894, 0.8138], ["C", "2i", 0.2834, 0.9229, 0.8184], ["H", "2i", 0.0493, 0.1776, 0.2], ["H", "2i", 0.0609, 0.4199, 0.2818], ["H", "2i", 0.1053, 0.7085, 0.9734], ["H", "2i", 0.095, 0.6429, 0.453], ["H", "2i", 0.1315, 0.9304, 0.08], ["H", "2i", 0.1433, 0.878, 0.5178], ["H", "2i", 0.2312, 0.1106, 0.3935], ["H", "2i", 0.2185, 0.6439, 0.1829], ["H", "2i", 0.2591, 0.1947, 0.9783], ["H", "2i", 0.2853, 0.317, 0.7842], ["H", "2i", 0.2834, 0.0949, 0.6727], ["H", "2i", 0.2707, 0.5696, 0.538], ["H", "2i", 0.29, 0.8083, 0.7855], ["H", "2i", 0.3181, 0.0852, 0.1697], ["H", "2i", 0.3297, 0.3237, 0.2729], ["H", "2i", 0.3502, 0.5535, 0.4055], ["H", "2i", 0.3716, 0.6001, 0.9604], ["H", "2i", 0.3973, 0.8205, 0.0632], ["H", "2i", 0.4052, 0.7862, 0.4673], ["O", "2i", 0.1827, 0.8261, 0.2738], ["O", "2i", 0.2325, 0.3599, 0.041], ["N", "2i", 0.2073, 0.0598, 0.3313], ["N", "2i", 0.2219, 0.5885, 0.1164], ["N", "2i", 0.2408, 0.6299, 0.4623], ["N", "2i", 0.2728, 0.1231, 0.9155], ["N", "2i", 0.2883, 0.0692, 0.7542], ["Cl", "2i", 0.2355, 0.2412, 0.5261], ["Cl", "2i", 0.3595, 0.5577, 0.6946]], "relaxed_in": "r²SCAN+rVV10", "starting_structure": "a measured one from the Crystallography Open Database"}, "ground_state": {"method": "r²SCAN+rVV10", "program": "our DFT code", "energy_above_hull_meV_per_atom": 133, "magnetic_order": "none"}, "run_times": {"this_property": ["Our DFT code, r²SCAN+rVV10 single point with Bader charges (76 atoms, 60 k-points): 67 s on 16 vCPUs (Intel Xeon)."]}}